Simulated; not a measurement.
{"formula": "TiTaVIr", "space_group": "F-43m", "property": "magnetic moments under pressure", "method": {"name": "r²SCAN, from cells of slightly less and more volume with the shape and atoms relaxed, at 0 K", "program": "dft", "known_error": "In our tests of r²SCAN on three strongly magnetic metals, the net moment's fall with pressure was within 12% of the measured one in two of them, but three times too small in YFe₂, and in 29 crystals whose d ln m/d ln V was 1 or more, another meta-GGA found no magnetic order in half, and typically differed by a factor of two in the rest."}, "notes": ["The values leave out spin–orbit coupling.", "The remaining notes are on the crystal's structure and ground state.", "r²SCAN can give a metal moments that are too large, or that the real one lacks, and can choose the wrong order."], "values": {"log_moment_slope_with_log_volume": 3.01, "hydrostatic_bulk_modulus_GPa": 213}, "structure": {"cell": {"a": 6.256}, "sites": [["Ti", "4a", 0, 0, 0], ["Ta", "4b", 0.5, 0.5, 0.5], ["V", "4c", 0.25, 0.25, 0.25], ["Ir", "4d", 0.75, 0.75, 0.75]], "relaxed_in": "r²SCAN", "starting_structure": "a calculated one from the Alexandria database"}, "ground_state": {"method": "r²SCAN", "program": "dft", "energy_above_hull_meV_per_atom": 55, "magnetic_order": "ferromagnetic"}, "notes_on_the_results": {"notes": ["With 2% less and more volume (steps of 0.02 in ln V), and the shape and atoms relaxed, in the same magnetic order, the pressure changes by +4.43 and −4.08 GPa, which is a bulk modulus of 213 GPa.", "The integral of the spin density's size, which is 0.49 μB per atom, changes by −5.94% when squeezed and by +6.09% when stretched, so d ln m/d ln V is 3.01. The net moment changes by −0.027 and +0.024 μB per formula unit."]}, "run_times": {"this_property": ["r²SCAN relaxation in a fixed cell, 3 runs (4 atoms, 15×15×15 k-mesh, spin-polarised, 1 step): 12 to 14 s each on 16 vCPUs (Intel Xeon), summing to 40 s."]}}